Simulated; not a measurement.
{"formula": "BaYAgS3", "space_group": "C2/m", "property": "phonon spectrum", "method": {"name": "harmonic phonons by finite displacements in r²SCAN+rVV10", "program": "Our DFT code for the forces and phonopy 4.13 for the interpolation, with our own scripts for the force constants and sums", "known_error": "In our tests of r²SCAN, 11 of 136 crystals with a measured structure had an imaginary mode, and in 7 crystals whose lowest mode was at 20i to 73i cm⁻¹, VASP's lay within 9 cm⁻¹ of it."}, "notes": ["The force constants are from frozen waves at 6 distinct wavevectors, on a superlattice that is at least 8 Å across.", "The LO–TO splitting is from Born charges and ε∞ found by perturbation theory in our DFT code with r²SCAN.", "The optical frequencies at Γ are without the shift of the longitudinal modes.", "The zone's boundary is listed only where a wave doubles the cell.", "The dispersion's lines are in the reciprocal axes of the conventional cell, and run from Γ up to the wave that doubles the primitive cell. A point with * is interpolated, which is least sure for the lowest branches, and can make a real mode imaginary. At ζ = 0 the longitudinal modes have their shift for that direction. On a superlattice under 10 Å across, a low mode with * can be off by half or more, as one was in our test of HfVGe.", "A negative frequency is an imaginary one.", "Wavevectors q are in the reciprocal axes of the conventional cell.", "The remaining notes are on the crystal's structure and ground state.", "r²SCAN+rVV10 puts Cu's and Ag's filled d levels too high, so such a compound's gap is typically 0.6 to 1.1 eV too narrow, and can close."], "caution": "The crystal's structure or ground state is in some doubt; see the notes after the results.", "values": {"has_imaginary_modes": null, "highest_frequency_cm-1": 311, "optical_frequencies_at_gamma_cm-1": [19, 47, 49, 52, 53, 65, 72, 78, 78, 98, 99, 117, 129, 134, 165, 170, 171, 182, 192, 201, 206, 207, 210, 219, 231, 232, 236, 238, 248, 260, 275, 284, 295], "highest_longitudinal_frequency_at_gamma_cm-1": 310, "frequencies_at_zone_boundary_cm-1": {"q = (1/2, 1/2, 1/2)": [-3, 38, 41, 47, 60, 75, 83, 83, 90, 90, 98, 107, 114, 116, 123, 136, 162, 164, 172, 180, 196, 203, 210, 215, 221, 222, 225, 233, 241, 244, 251, 252, 257, 269, 275, 286], "q = (1/2, 1/2, 0)": [11, 42, 43, 60, 68, 76, 77, 81, 84, 90, 92, 97, 110, 117, 122, 127, 165, 172, 174, 189, 192, 202, 206, 218, 225, 225, 228, 229, 232, 240, 252, 256, 258, 264, 281, 290], "q = (1, 0, 0)": [16, 34, 38, 43, 48, 48, 50, 53, 60, 73, 91, 95, 96, 98, 101, 116, 142, 142, 171, 173, 197, 202, 202, 206, 210, 220, 226, 231, 237, 238, 242, 266, 271, 288, 289, 300], "q = (1, 0, 1/2)": [22, 41, 41, 50, 55, 59, 70, 72, 75, 82, 85, 90, 91, 94, 104, 117, 124, 136, 171, 175, 194, 195, 204, 206, 208, 210, 219, 225, 229, 231, 255, 271, 274, 285, 301, 306], "q = (0, 0, 1/2)": [22, 35, 43, 49, 51, 55, 58, 60, 75, 82, 87, 88, 92, 96, 102, 119, 129, 158, 172, 174, 187, 193, 196, 207, 208, 216, 218, 225, 225, 231, 253, 266, 281, 285, 288, 311]}, "dispersion_cm-1": {"(ζ, 0, 0)": {"ζ = 0": [0, 0, 0, 19, 47, 49, 52, 54, 65, 72, 78, 78, 99, 99, 117, 130, 134, 165, 170, 171, 192, 197, 206, 207, 210, 219, 231, 232, 235, 238, 248, 260, 263, 284, 294, 305], "ζ = 1/2*": [15, 20, 28, 39, 45, 48, 52, 61, 64, 66, 77, 87, 97, 98, 113, 123, 138, 155, 171, 172, 194, 200, 205, 206, 210, 219, 229, 231, 236, 238, 244, 264, 267, 285, 292, 303], "ζ = 1": [16, 34, 38, 43, 48, 48, 50, 53, 60, 73, 91, 95, 96, 98, 101, 116, 142, 142, 171, 173, 197, 202, 202, 206, 210, 220, 226, 231, 237, 238, 242, 266, 271, 288, 289, 300]}, "(0, ζ, 0)": {"ζ = 0": [0, 0, 0, 21, 47, 49, 52, 53, 65, 72, 78, 78, 99, 99, 117, 129, 134, 165, 170, 182, 184, 195, 201, 206, 207, 217, 231, 232, 236, 238, 248, 260, 275, 284, 295, 303], "ζ = 1/2*": [11, 42, 43, 60, 68, 76, 78, 81, 85, 90, 92, 98, 113, 113, 123, 126, 165, 173, 173, 189, 191, 200, 207, 219, 224, 226, 226, 230, 232, 240, 251, 257, 257, 264, 280, 290], "ζ = 1": [16, 34, 38, 43, 48, 48, 50, 53, 60, 73, 91, 95, 96, 98, 101, 116, 142, 142, 171, 173, 197, 202, 202, 206, 210, 220, 226, 231, 237, 238, 242, 266, 271, 288, 289, 300]}, "(0, 0, ζ)": {"ζ = 0": [0, 0, 0, 19, 47, 50, 52, 53, 65, 72, 78, 78, 99, 99, 117, 134, 140, 165, 170, 171, 183, 192, 206, 207, 208, 210, 219, 231, 232, 238, 248, 258, 275, 284, 286, 310], "ζ = 1/4*": [19, 21, 33, 41, 48, 51, 52, 60, 70, 73, 81, 82, 95, 97, 111, 129, 135, 162, 170, 172, 184, 192, 201, 207, 209, 212, 219, 227, 231, 233, 250, 263, 278, 285, 287, 311], "ζ = 1/2": [22, 35, 43, 49, 51, 55, 58, 60, 75, 82, 87, 88, 92, 96, 102, 119, 129, 158, 172, 174, 187, 193, 196, 207, 208, 216, 218, 225, 225, 231, 253, 266, 281, 285, 288, 311]}}, "density_of_states": {"bin_width_cm-1": 20, "percent_of_modes": [1, 4, 10, 8, 11, 7, 6, 2, 6, 6, 10, 11, 7, 7, 4, 1], "percent_imaginary": "<0.1"}, "mean_frequency_cm-1": null, "zero_point_energy_meV_per_atom": null, "vibrational_entropy_J_per_K_mol_atoms": null, "isochoric_heat_capacity_J_per_K_mol_atoms": null}, "structure": {"cell": {"a": 17.456, "b": 4.042, "c": 8.522, "beta": 103.05}, "sites": [["Ag", "4i", 0.0185, 0, 0.71], ["Ba", "4i", 0.3648, 0, 0.93], ["Y", "4i", 0.3363, 0, 0.4186], ["S", "2a", 0, 0, 0], ["S", "2d", 0, 0.5, 0.5], ["S", "4i", 0.1737, 0, 0.3681], ["S", "4i", 0.1765, 0, 0.8041]], "relaxed_in": "r²SCAN+rVV10", "starting_structure": "a calculated one from the Open Quantum Materials Database"}, "ground_state": {"method": "r²SCAN+rVV10", "program": "our DFT code", "energy_above_hull_meV_per_atom": 17, "magnetic_order": "none"}, "notes_on_the_results": {"notes": ["It isn't settled whether any mode is imaginary. The lowest calculated mode is 3i cm⁻¹ at q = (1/2, 1/2, 1/2). That mode's stiffness is within the calculation's noise of zero. It has 94% of its kinetic energy on Ag, and moves the atoms mostly along b. Ag moves furthest.", "The sums over the modes don't count as values, since they need every mode to be real, which is in doubt. The sums over the zone give a mean frequency of 158 cm⁻¹, a zero-point energy of 29.4 meV per atom, and at 298 K an entropy of 37.1 and a heat capacity of 23.5 J/(K·mol of atoms).", "The remaining notes are on the crystal's structure and ground state.", "The crystal lies 17 meV per atom above another structure of this formula, one from OQMD in space group Cmcm."]}, "run_times": {"this_property": ["Our DFT code, r²SCAN+rVV10 single point, 106 runs: from 10 s (12 atoms, 112 k-points) to 76 s (24 atoms, 56 k-points) on 16 vCPUs, summing to 61 min.", "Our DFT code, r²SCAN DFPT permittivity and Born charges with their ground state (12 atoms, 96 k-points, further k-points of its own for the field's response): 84 s on 16 vCPUs (Intel Xeon).", "phonopy, phonon spectrum and thermal properties from given force constants (12 atoms): 5 s on 4 vCPUs (AMD EPYC).", "phonopy, phonon density of states from given force constants (12 atoms): 3 s on 4 vCPUs (AMD EPYC).", "phonopy, phonon dispersion from given force constants (12 atoms): 2 s on 4 vCPUs (AMD EPYC).", "Together these used 17 vCPU-hours."]}}